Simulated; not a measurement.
{"formula": "Ag2Pd3Se6", "space_group": "C2/m", "property": "orbital make-up of the electronic states", "method": {"name": "r²SCAN, with Löwdin's projections of the states", "program": "our DFT code", "known_error": "In our tests on 61 crystals, our DFT code and VASP agreed within 0.05 eV on a centre and 1 point on a share nine times in ten, but another choice of orbitals often changes a share by 10 to 60% of itself, and typically moves a centre by 0.1 eV, or by 0.3 for an early metal's d and 0.7 for a metal's p."}, "notes": ["Our DFT code projects the states on free atoms' orbitals, made orthogonal by Löwdin's method, and our own script averages over energy, so counts and shares are approximate.", "A shell's centre is the mean energy of the middle 80% of its filled states, over all its element's atoms, and its marks are the means around their 10% and 90% points. Its count includes its share of the bonds, so a formally empty shell has one too.", "Energies are from the Fermi level, and states are counted down to −12 eV, or −17 for Se 4p. A shell may have gaps between its marks, so its centre is a mean and needn't be a level. Weight in a distant band can pull a mark far out, and the centre too.", "Densities of states are of both spins, and are converged to about 5%, except beside narrow peaks and in dips. Those at the Fermi level are averaged over about 0.1 eV, so beside a steep edge they take in its tail.", "The rest of the states lies in shells that aren't named, such as most elements' outer s, or in no orbital, as between the atoms. Most metals' empty p shells aren't projected on, so their neighbours' counts and shares take in part of that weight.", "These states are calculated without spin–orbit coupling, which would split Se 4p."], "structure": {"cell": {"a": 6.468, "b": 11.17, "c": 6.772, "beta": 107.85}, "sites": [["Ag", "4g", 0, 0.1681, 0], ["Pd", "2c", 0, 0, 0.5], ["Pd", "4h", 0, 0.3356, 0.5], ["Se", "4i", 0.2601, 0, 0.2919], ["Se", "8j", 0.2257, 0.1721, 0.7171]], "relaxed_in": "r²SCAN", "starting_structure": "a calculated one from the Alexandria database"}, "values": {"filled_shells": {"Ag 4d": {"electrons_per_atom": 9.8, "centre_eV": -4.19, "lower_mark_eV": -5.3, "upper_mark_eV": -2.8}, "Pd 4d": {"electrons_per_atom": 8.8, "centre_eV": -3.67, "lower_mark_eV": -5.5, "upper_mark_eV": -1.9}, "Se 4p": {"electrons_per_atom": 4.4, "centre_eV": -3.54, "lower_mark_eV": -5.8, "upper_mark_eV": -1.0}}, "states_at_the_fermi_level_per_eV_per_atom": 0.46, "mean_states_per_eV_per_atom_in_ranges_from_the_fermi_level": {"−1.5 to 0 eV": 0.46, "−0.3 to 0 eV": 0.33, "0 to 0.3 eV": 0.57, "0 to 1.5 eV": 0.59}, "shares_at_the_fermi_level_percent": {"Se 4p": 56, "Pd 4d": 31, "Ag 4d": 2, "the rest": 11}, "states_at_the_fermi_level_per_eV_per_atom_of_its_element": {"Ag 4d": 0.059, "Pd 4d": 0.51, "Se 4p": 0.47}}, "ground_state": {"method": "r²SCAN", "program": "our DFT code", "energy_above_hull_meV_per_atom": 49, "magnetic_order": "none"}, "notes_on_the_results": {"notes": ["Within 1.5 eV of the Fermi level the density of states, per eV and atom and averaged over about 0.1 eV, is highest (0.70) at +1.15 eV. Within 1.5 eV of the Fermi level it is lowest (0.28) at −0.30 eV."]}, "run_times": {"this_property": ["Our DFT code, r²SCAN single point with density of states (11 atoms, 294 k-points, 1,440-point k-mesh for the density of states): 34 s on 16 vCPUs (AMD EPYC)."]}}